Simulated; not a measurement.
{"formula": "Ba3MgH8", "space_group": "P6_3mc", "property": "effective masses", "method": {"name": "r²SCAN without spin–orbit coupling or phonons, as the bare bands' conductivity masses, averaged over each edge's carriers at 300 K", "program": "The DFT code and BoltzTraP2 26.3.1", "known_error": "In our tests against HSE06 with spin–orbit coupling, r²SCAN's mean masses were 8% off for the electrons of 12 semiconductors and 13% off for the holes of nine, which were mostly too light."}, "notes": ["A carrier's mass is the harmonic mean over directions.", "The distance to the next band is the least at one k-point, among the states within 0.1 eV of the edge.", "The remaining notes are on the crystal's structure and ground state.", "The gap in r²SCAN is typically 20 to 30% too narrow, by our tests."], "structure": {"cell": {"a": 8.221, "c": 6.186}, "sites": [["Ba", "6c", 0.1724, 0.8276, 0], ["Mg", "2b", "1/3", "2/3", 0.4949], ["H", "2a", 0, 0, 0.2689], ["H", "2b", "1/3", "2/3", 0.8232], ["H", "6c", 0.1873, 0.8127, 0.581], ["H", "6c", 0.4494, 0.5506, 0.2876]], "relaxed_in": "r²SCAN", "starting_structure": "a calculated one from the Alexandria database"}, "values": {"electron_mass_mₑ": 0.66, "electron_masses_by_direction_mₑ": {"in the ab plane": 0.61, "along c": 0.76}, "electron_density_of_states_mass_mₑ": 1.7, "effective_density_of_conduction_states_at_300_K_per_cm3": 5.4e+19, "conduction_bottom_at": "M", "distance_to_the_next_conduction_band_eV": 0.0, "hole_mass_mₑ": 1.6, "hole_masses_by_direction_mₑ": {"in the ab plane": 1.7, "along c": 1.3}, "hole_density_of_states_mass_mₑ": 1.5, "effective_density_of_valence_states_at_300_K_per_cm3": 4.8e+19, "valence_top_at": "Γ", "distance_to_the_next_valence_band_eV": 0.54}, "ground_state": {"method": "r²SCAN", "program": "dft", "energy_above_hull_meV_per_atom": 55, "magnetic_order": "none"}, "run_times": {"this_property": ["r²SCAN single point with band energies (24 atoms, 36 k-points, bands at 20 k-points): 15 s on 4 vCPUs (Intel Xeon).", "r²SCAN single point with band energies, 4 runs (24 atoms, 36 k-points): from 14 s (bands at 190 k-points) to 25 s (bands at 320 k-points) on 16 vCPUs (Intel Xeon), summing to 82 s.", "BoltzTraP2, band interpolation and Boltzmann transport (24 atoms, 7 bands, 300 irreducible k-points): 6 s on 4 vCPUs (Intel Xeon).", "Together these used 23 vCPU-minutes."]}}